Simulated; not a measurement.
{"formula": "Ca(HF)(AsF6)2", "space_group": "P2_1/c", "property": "relaxed structure and formation energy", "method": {"name": "r²SCAN", "program": "dft", "known_error": "On oxides and halides in our tests, it missed measured formation enthalpies by 0.07 eV per atom and volumes by 1% on average. Its competing phases and elements may have used any of our builds. Put on one zero, their energies agreed within 0.13 meV per atom in nine of ten, but about one magnetic run in fifty ended in another state."}, "notes": ["The hull is built from a list of measured and predicted phases of these elements, in the same method. Most of those were relaxed by a learned potential and then loosely by DFT, which in a few left the potential's cell as it was.", "A label such as As1 counts that element's sites, in the structure's order.", "The formation energy is relative to fcc Ca, black As (not its usual form), H₂ molecules and F₂ molecules.", "Our list of phases has no other structure of this formula, so none was compared.", "The gap of a halide in r²SCAN is typically 25 to 35% too narrow, by our tests."], "caution": "Some of these results are doubtful; see the notes after them.", "values": {"formation_energy_eV_per_atom": -2.587, "energy_above_hull_meV_per_atom": 1, "cohesive_energy_eV_per_atom": 3.86, "band_gap_eV": 6.44, "density_g_per_cm3": 3.15, "volume_Å3_per_atom": 13.59, "magnetic_order": "none", "dimensions_of_bonding": 3, "is_polar": false, "nearest_neighbours_Å": {"H–F": 0.94, "As–F": 1.69, "Ca–F": 2.32}, "neighbours": {"Ca": "9 F at 2.32 to 2.67 Å", "As1 and As2": "6 F at 1.69 to 1.77 Å [AsF₆ octahedron, angles 84 to 95°]", "H": "1 F at 0.94 Å, facing 1 F at 1.88 Å (F–H···F 166°)", "F1, F3, F4, F5, F10, F11 and F13": "1 As at 1.76 to 1.77 Å and 1 Ca at 2.32 to 2.55 Å", "F2, F6, F8 and F12": "1 As at 1.69 to 1.73 Å", "F7": "1 H at 0.94 Å and 1 Ca at 2.42 Å", "F9": "1 As at 1.74 Å and 1 Ca at 2.67 Å"}, "lowest_mixture_of_other_formulas": [{"formula": "Ca(HF)2(AsF6)2", "space_group": "P2_1/c", "share_of_atoms": 0.559, "formation_energy_eV_per_atom": -2.491, "structure_is_by_analogy": true}, {"formula": "Ca(AsF6)2", "space_group": "I-42d", "share_of_atoms": 0.441, "formation_energy_eV_per_atom": -2.71, "structure_is_by_analogy": true}], "energy_above_that_mixture_meV_per_atom": 1}, "measured": ["Measured at an unlisted temperature: a = 9.624 Å, b = 9.264 Å, c = 10.592 Å and β = 104.16° (Acta Chimica Slovenica 51, 769, 2004; COD 1535544). The relaxed volume is 0.9% larger. In the measured cell, the relaxed fractional coordinates put the farthest atom 0.52 Å from its measured place.", "Measured: volume 13.47 Å³/atom (diffraction)."], "structure": {"cell": {"a": 9.602, "b": 9.384, "c": 10.519, "beta": 102.79}, "sites": [["Ca", "4e", 0.2453, 0.1635, -0.0125], ["As", "4e", 0.0059, 0.6696, 0.3227], ["As", "4e", 0.4983, 0.6317, 0.7028], ["H", "4e", 0.3171, 0.0342, 0.4083], ["F", "4e", 0.0398, 0.2549, 0.042], ["F", "4e", 0.0387, 0.5803, 0.1924], ["F", "4e", 0.1058, 0.2084, 0.7808], ["F", "4e", 0.1084, 0.546, 0.4304], ["F", "4e", 0.1477, 0.0666, 0.1774], ["F", "4e", 0.1476, 0.7192, 0.8367], ["F", "4e", 0.2616, 0.082, 0.4577], ["F", "4e", 0.3565, 0.7612, 0.202], ["F", "4e", 0.3528, 0.0304, 0.8063], ["F", "4e", 0.3939, 0.5192, 0.5855], ["F", "4e", 0.3898, 0.2569, 0.1839], ["F", "4e", 0.463, 0.5269, 0.8273], ["F", "4e", 0.4597, 0.2323, 0.9256]], "relaxed_in": "r²SCAN", "before_relaxation": {"source": "a measured one from the Crystallography Open Database", "space_group": "P2_1/c", "cell": {"a": 9.624, "b": 9.264, "c": 10.592, "beta": 104.16}, "sites": [["Ca", "4e", 0.2493, 0.1729, 0.0012], ["As", "4e", 0.0086, 0.6567, 0.3139], ["As", "4e", 0.4883, 0.6543, 0.6846], ["H", "4e", 0.315, 0.031, 0.448], ["F", "4e", 0.0414, 0.2437, 0.0568], ["F", "4e", 0.0512, 0.5642, 0.194], ["F", "4e", 0.1003, 0.2251, 0.7909], ["F", "4e", 0.1119, 0.5339, 0.4211], ["F", "4e", 0.1436, 0.0564, 0.1896], ["F", "4e", 0.1509, 0.7351, 0.8281], ["F", "4e", 0.248, 0.0685, 0.5008], ["F", "4e", 0.3476, 0.7323, 0.1653], ["F", "4e", 0.3636, 0.0476, 0.8112], ["F", "4e", 0.3895, 0.5375, 0.5707], ["F", "4e", 0.4017, 0.2249, 0.2054], ["F", "4e", 0.4606, 0.563, 0.8173], ["F", "4e", 0.472, 0.2462, 0.9438]]}}, "notes_on_the_results": {"notes": ["DFT reaches this structure both by itself and after a learned potential has taken the relaxation's first steps. No distortion of lower symmetry was looked for, except any that an order of spins or orbitals brings, so the crystal may be unstable against one.", "The crystal's relaxation moved far from the starting structure.", "Through its 9 F, Ca shares edges with 2 As, and corners with 4 As. Through its 6 F, each As shares an edge with 1 Ca, and corners with 2 Ca.", "No moments survive from a start with parallel spins.", "Whether the band gap is direct is left open, since the calculated cell is nearly 2 copies of a smaller one, whose bands it folds together."]}, "run_times": {"relaxation_and_ground_state": ["The learned potential PET-MAD, first guess at the structure, which DFT may not use (68 atoms): 29 s on 4 vCPUs (Intel Xeon).", "r²SCAN single point, 3 runs (68 atoms): from 20 s (12 k-points, spin-polarised) to 26 s (40 k-points) on 16 vCPUs (AMD EPYC), summing to 66 s.", "r²SCAN relaxation, 2 runs (68 atoms): 27 s (12 k-points, 7 steps) and 27 s (8 k-points, 9 steps) on 16 vCPUs.", "r²SCAN single point with band energies, 2 runs (68 atoms, 12 k-points): 15 s (bands at 6 k-points) and 59 s (bands at 49 k-points) on 16 vCPUs (AMD EPYC).", "Together these used 54 vCPU-minutes."]}}